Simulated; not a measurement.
{"formula": "Hf2Se3S3", "space_group": "Pm", "property": "one free layer's structure and bands, and the energy to peel it off the crystal", "method": {"name": "r²SCAN+rVV10, with HSE06 for the gap that is marked so", "program": "dft", "known_error": "In our tests its exfoliation energies lay within the wide scatter of measurements for three crystals and 35% under the one measurement for a fourth, the gaps of 11 monolayers were on average a fifth narrower than tunnelling spectra give on a substrate (which itself narrows them), and the ionisation energies of three dichalcogenides were within 0.15 eV of the usual values on a substrate, so that with the narrow gaps their affinities came out 0.4 to 0.6 eV too large, while wide-gap BN's ionisation energy was 1.5 eV too small. Those tests were all without HSE06."}, "notes": ["X lies along the layer's a, and Y along its b.", "The layer is polar, so its ionisation energies and affinities are for its lower face and then its upper one, by the heights in its structure.", "The layer's other figures leave out spin–orbit coupling.", "The shortest contact between the crystal's layers is Se–S.", "The layer was relaxed with about 14 Å of vacuum between its images, keeping its symmetry, and wasn't tested for distortions or unstable vibrations. Its cell is converged to about 0.3% by its stress, with any steps made between relaxations in fixed cells.", "The space group and the ground state are the bulk crystal's, as are the sizes of the errors in the later notes, though their warnings about the method hold for the layer too."], "caution": "Some of these results are doubtful; see the notes after them.", "values": {"exfoliation_energy_meV_per_Å2": 19.3, "exfoliation_energy_meV_per_atom": 47, "exfoliation_energy_from_a_better_stacking_meV_per_Å2": 19.6, "layer_band_gap_eV": 0.95, "layer_gap_is_direct": null, "layer_least_direct_gap_eV": 0.96, "layer_least_direct_gap_at": "Γ", "layer_band_gap_hse06_eV": 1.34, "layer_band_gap_with_spin_orbit_eV": 0.88, "layer_ionisation_energy_eV": [5.57, 5.44], "layer_electron_affinity_eV": [4.62, 4.49], "layer_step_in_vacuum_level_eV": 0.12, "layer_magnetic_order": "none", "layer_thickness_between_outermost_nuclei_Å": 6.2, "layer_strain_when_freed_percent": 0.0, "layer_spacing_in_the_crystal_Å": 9.22, "shortest_contact_between_layers_Å": 3.66}, "structure": {"free_layer": {"layer_group_in_its_standard_setting": "pm11", "cell": {"a": 3.669, "b": 5.304, "gamma": 90.0}, "columns": ["element", "x", "y", "height_Å"], "atoms": [["Hf", 0.0, 0.0011, -1.588], ["Hf", 0.5, 0.499, 1.38], ["Se", 0.0, 0.5016, -0.617], ["Se", 0.5, 0.9994, 0.407], ["Se", 0.0, 0.704, 3.099], ["S", 0.5, 0.8045, -3.099], ["S", 0.5, 0.198, -3.098], ["S", 0.0, 0.2865, 2.802]], "relaxed_in": "r²SCAN+rVV10"}, "bulk_crystal": {"cell": {"a": 5.304, "b": 3.669, "c": 9.308, "beta": 97.9}, "sites": [["Hf", "1a", 0, 0, 0], ["Hf", "1b", 0.425, 0.5, 0.6785], ["Se", "1a", 0.1709, 0, 0.4957], ["Se", "1a", 0.4748, 0, 0.8953], ["Se", "1b", 0.9495, 0.5, 0.7838], ["S", "1a", 0.5958, 0, 0.5216], ["S", "1b", 0.238, 0.5, 0.1625], ["S", "1b", 0.8454, 0.5, 0.1655]], "relaxed_in": "r²SCAN+rVV10", "starting_structure": "a calculated one from the Materials Project"}}, "ground_state": {"method": "r²SCAN+rVV10", "program": "dft", "energy_above_hull_meV_per_atom": 63, "magnetic_order": "none"}, "notes_on_the_results": {"notes": ["By an estimate from runs of rigid layers, the crystal would gain 0.3 meV/Å² by sliding its layers to another stacking.", "The layer's gap comes out indirect, with its valence top at Γ and its conduction bottom at Y, but by under 0.1 eV, too little for the method to settle.", "In HSE06, by the DFT code, at the same positions and without spin–orbit coupling or a dipole correction, the layer's gap is 1.34 eV, direct or nearly so. The crystal's gap in HSE06 is 1.28 eV.", "In the DFT code's r²SCAN+rVV10, with no dipole correction, the layer's gap is 0.88 eV with spin–orbit coupling and 0.95 eV without.", "The remaining notes are on the crystal's structure and ground state.", "At its size, the gap in r²SCAN+rVV10 is typically 20 to 40% too narrow, by our tests, and can be under half the real one."]}, "run_times": {"this_property": ["r²SCAN+rVV10 single point, 7 runs (8 atoms): from 19 s (54 k-points, cell with vacuum) to 44 s (216 k-points) on 4 vCPUs (AMD EPYC), summing to 3.2 min.", "r²SCAN+rVV10 single point (8 atoms, 216 k-points): 18 s on 16 vCPUs (AMD EPYC).", "r²SCAN+rVV10 relaxation in a fixed cell, 3 runs (8 atoms, 54 k-points, cell with vacuum, 5 steps): 11 to 14 s each on 16 vCPUs (AMD EPYC), summing to 37 s.", "r²SCAN+rVV10 single point with band energies, 4 runs (8 atoms, 54 k-points, cell with vacuum): from 14 s to 23 s (both of those: bands at 99 k-points) on 16 vCPUs (AMD EPYC), summing to 65 s.", "r²SCAN+rVV10 single point with band energies, 2 runs (8 atoms, 54 k-points, bands at 15 k-points, cell with vacuum): 34 to 37 s each on 4 vCPUs (AMD EPYC).", "HSE06 single point with band energies (8 atoms, 50 k-points, bands at 2 k-points): 75 s on 32 vCPUs (AMD EPYC).", "HSE06 single point with band energies (8 atoms, 80 k-points, bands at 1 k-point): 22 s on 16 vCPUs (AMD EPYC 9R45).", "r²SCAN+rVV10+SOC single point with band energies (8 atoms, 30 k-points, bands at 13 k-points): 21 s on 16 vCPUs (AMD EPYC).", "Together these used 1.7 vCPU-hours."]}}